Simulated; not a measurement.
{"material": "amorphous Sr₀.₆Sc₀.₄O₁.₂ on 4H-SiC", "family": "amorphous insulators on GaN and silicon carbide", "design": {"channel": "4H-SiC", "host": "Sr", "guest": "Sc", "share": 0.4, "nitrogen": 0}, "what": "one cell of amorphous Sr₀.₆Sc₀.₄O₁.₂", "formula": "Sc18Sr27O54", "method": "Quenched from the melt with the learned potential PET-MAD, which also gave the vibrations, and relaxed with its cell in r²SCAN (our DFT code). The gap with vibrations is from one snapshot, so its difference from the gap at rest is noisy. A gap is at Γ. It passes over one filled level for every 20 anions, and up to as many empty ones that are spread over fewer than ten atoms. Our DFT code is version 0.2.0, and VASP is version 6.6.1, in our patched build r10. PET-MAD gives forces in two ways, as the gradient of its energy and by a quicker direct prediction, which needn't agree with it. This cell was quenched with the gradient, and the glasses in the method's own check against measurements with the direct forces. The optical permittivity is from r²SCAN in VASP.", "check_against_measurements": {"summary": "Barriers for holes were compared with 18 photoemission values from three groups, mostly of simple oxides on GaN. A change of insulator within one group's values was 0.63 eV off, against 1.03 eV for predicting no change, but among the metal oxides alone it was hardly better than predicting no change. Barriers for electrons failed the same check (1.6 eV off, no better than no change), and oxynitrides, the interface's own dipole and the other properties are unchecked.", "properties": {"barrier for holes": {"bar": "missed, with an error in a change of 0.63 eV, where 0.5 was allowed and predicting no change gives 1.03", "least_change_taken_as_resolved": "0.65 eV"}}, "failed": {"barrier for electrons": "an error in a change of 1.63 eV, against a bar of 0.50 and 1.60 for predicting no change"}}, "known_limit": "Against 12 measured cases on GaN and SiC, ten of this method's conduction edges were within about 0.8 eV, as often high as low. MgO's was about 3 eV too low, and that of an oxide of Al and Ti 1.5 eV too high. So a change in the barrier for electrons between insulators was no better than predicting none.", "caveats": ["By our own rule, a cell is partly crystallised if its cations' strongest Bragg peak is over half a perfect crystal's. Glassy ones have 0.15 to 0.4 of it, and some lie between.", "The hybrid's gaps of these glasses can miss those of real films by about 2 eV either way. Silica's is 9.9 eV against a measured 8.9 (Afanas'ev and Stesmans, 2000), and MgO's barriers on GaN are 2.3 eV for holes and 0.1 for electrons, against a measured 1.2 and 2.8 (Supardan and colleagues, 2019)."], "quench_ps": 13.8, "partly_crystallised": false, "density_g_cm3": 3.963, "optical_permittivity_zz": 3.426, "gap_ev": {"r2scan": 3.285, "hse06": 4.271, "dielectric_dependent_pbe0": 5.363, "dielectric_dependent_pbe0_with_vibrations": 5.057}, "cations": {"Sc": {"anions_around": 5.111, "median_bond_angstrom": 2.084}, "Sr": {"anions_around": 5.704, "median_bond_angstrom": 2.543}}, "largest_force_left_ev_angstrom": 0.027, "structure_from_learned_potential": {"lattice_angstrom": [[11.932, 0.0, 0.0], [0.0, 11.932, 0.0], [0.0, 0.0, 11.932]], "sites_fractional": [["Sc", 0.8657, 0.8183, 0.8008], ["O", 0.6738, 0.0515, 0.4241], ["O", 0.2797, 0.5708, 0.2247], ["Sr", 0.2828, 0.1863, 0.6819], ["Sc", 0.9749, 0.7548, 0.3164], ["Sr", 0.4338, 0.642, 0.4893], ["Sr", 0.0042, 0.2397, 0.3054], ["Sc", 0.052, 0.081, 0.56], ["O", 0.6429, 0.0127, 0.1402], ["O", 0.7348, 0.5252, 0.3294], ["O", 0.144, 0.1205, 0.2161], ["Sr", 0.9121, 0.3011, 0.6149], ["O", 0.6551, 0.1389, 0.8824], ["Sr", 0.6394, 0.3259, 0.7734], ["O", 0.7544, 0.5124, 0.7012], ["Sr", 0.7534, 0.9194, 0.5592], ["Sr", 0.8307, 0.2678, 0.0393], ["O", 0.9115, 0.1129, 0.4785], ["Sc", 0.1676, 0.5837, 0.3465], ["Sr", 0.2864, 0.1732, 0.3529], ["O", 0.053, 0.1455, 0.7211], ["O", 0.957, 0.6799, 0.7494], ["Sr", 0.8371, 0.7439, 0.072], ["O", 0.3873, 0.7262, 0.0814], ["Sr", 0.5149, 0.8534, 0.1808], ["Sc", 0.7259, 0.362, 0.2567], ["Sr", 0.0344, 0.9806, 0.0786], ["O", 0.6249, 0.2918, 0.3837], ["Sr", 0.3708, 0.5017, 0.8086], ["Sc", 0.0654, 0.6874, 0.8911], ["Sc", 0.683, 0.6865, 0.3473], ["O", 0.522, 0.4881, 0.6727], ["Sr", 0.2306, 0.3973, 0.1333], ["O", 0.3633, 0.0636, 0.526], ["Sc", 0.7672, 0.1911, 0.4315], ["Sc", 0.6206, 0.6226, 0.6904], ["O", 0.3933, 0.0059, 0.2686], ["Sc", 0.3926, 0.9384, 0.6322], ["O", 0.4773, 0.2087, 0.7293], ["O", 0.7244, 0.2405, 0.6064], ["Sc", 0.4892, 0.09, 0.8466], ["O", 0.9147, 0.577, 0.9532], ["O", 0.0065, 0.4538, 0.699], ["O", 0.1531, 0.7539, 0.2991], ["O", 0.8782, 0.4093, 0.184], ["Sr", 0.3026, 0.0608, 0.1008], ["Sr", 0.8597, 0.649, 0.5722], ["Sr", 0.1153, 0.9421, 0.7786], ["O", 0.6421, 0.6457, 0.524], ["O", 0.0888, 0.4346, 0.3068], ["Sr", 0.1502, 0.4161, 0.5612], ["Sr", 0.5486, 0.143, 0.5578], ["Sr", 0.0841, 0.3199, 0.8427], ["O", 0.1282, 0.9341, 0.5653], ["O", 0.3844, 0.2651, 0.1934], ["Sr", 0.5566, 0.1414, 0.259], ["Sc", 0.8865, 0.5012, 0.8013], ["O", 0.9464, 0.6263, 0.2131], ["O", 0.6311, 0.3312, 0.121], ["O", 0.9915, 0.8324, 0.9217], ["O", 0.5288, 0.9383, 0.927], ["O", 0.5587, 0.9588, 0.6785], ["O", 0.2122, 0.8785, 0.0521], ["O", 0.7013, 0.7788, 0.2102], ["O", 0.2418, 0.3748, 0.7329], ["O", 0.404, 0.4358, 0.003], ["Sr", 0.469, 0.5673, 0.1599], ["O", 0.8647, 0.3657, 0.4317], ["Sc", 0.2273, 0.7232, 0.1317], ["Sc", 0.6963, 0.0104, 0.989], ["O", 0.0575, 0.3666, 0.0323], ["Sc", 0.9918, 0.5095, 0.0852], ["O", 0.3239, 0.9957, 0.7761], ["Sc", 0.9213, 0.4969, 0.3306], ["O", 0.9439, 0.8687, 0.2024], ["O", 0.2448, 0.5726, 0.4914], ["O", 0.5182, 0.6875, 0.3173], ["Sr", 0.354, 0.8166, 0.9049], ["O", 0.5099, 0.7118, 0.7909], ["O", 0.8002, 0.1991, 0.2626], ["Sr", 0.8468, 0.1154, 0.7955], ["O", 0.7432, 0.8605, 0.9148], ["O", 0.8613, 0.0725, 0.994], ["O", 0.1397, 0.2136, 0.4963], ["O", 0.195, 0.7356, 0.798], ["Sr", 0.2615, 0.907, 0.3928], ["O", 0.3425, 0.8058, 0.5498], ["O", 0.7291, 0.7678, 0.7066], ["Sc", 0.606, 0.8471, 0.8045], ["O", 0.8569, 0.3305, 0.8374], ["O", 0.0068, 0.6164, 0.4359], ["Sc", 0.4738, 0.2985, 0.0568], ["O", 0.4153, 0.1691, 0.9708], ["O", 0.1292, 0.6173, 0.0371], ["Sr", 0.1537, 0.7243, 0.6], ["O", 0.8289, 0.788, 0.4166], ["Sr", 0.7864, 0.9648, 0.2718], ["Sr", 0.6651, 0.4369, 0.5117], ["O", 0.9021, 0.9441, 0.7038]]}, "structure_after_r2scan": {"lattice_angstrom": [[12.134, -0.075, 0.097], [-0.075, 11.674, 0.149], [0.097, 0.149, 11.951]], "sites_fractional": [["Sc", 0.873, 0.8234, 0.7885], ["O", 0.6644, 0.0547, 0.4237], ["O", 0.2686, 0.571, 0.2148], ["Sr", 0.2623, 0.1639, 0.6641], ["Sc", 0.9743, 0.7594, 0.3112], ["Sr", 0.4378, 0.6276, 0.4967], ["Sr", 0.0011, 0.2309, 0.3143], ["Sc", 0.0282, 0.0515, 0.5802], ["O", 0.6237, 0.0232, 0.1459], ["O", 0.7451, 0.5284, 0.3339], ["O", 0.1449, 0.1319, 0.2059], ["Sr", 0.9156, 0.2879, 0.6173], ["O", 0.6513, 0.1466, 0.8864], ["Sr", 0.6585, 0.3267, 0.7755], ["O", 0.7559, 0.5176, 0.7059], ["Sr", 0.753, 0.9248, 0.5492], ["Sr", 0.8262, 0.2734, 0.0436], ["O", 0.9006, 0.0984, 0.4796], ["Sc", 0.1649, 0.5865, 0.3422], ["Sr", 0.2751, 0.1689, 0.3522], ["O", 0.0526, 0.1328, 0.7363], ["O", 0.9621, 0.6815, 0.7446], ["Sr", 0.8404, 0.7546, 0.068], ["O", 0.3818, 0.7398, 0.0896], ["Sr", 0.5103, 0.8528, 0.194], ["Sc", 0.724, 0.3663, 0.2576], ["Sr", 0.0325, 0.9957, 0.0777], ["O", 0.6265, 0.298, 0.3886], ["Sr", 0.3927, 0.4155, 0.7945], ["Sc", 0.0619, 0.6907, 0.8926], ["Sc", 0.6859, 0.6887, 0.3447], ["O", 0.5279, 0.4916, 0.6589], ["Sr", 0.2238, 0.3875, 0.1339], ["O", 0.372, 0.0611, 0.5253], ["Sc", 0.766, 0.1917, 0.4336], ["Sc", 0.6247, 0.6295, 0.6876], ["O", 0.3811, 0.0007, 0.2752], ["Sc", 0.4088, 0.9332, 0.632], ["O", 0.471, 0.2284, 0.7356], ["O", 0.7264, 0.2413, 0.608], ["Sc", 0.4839, 0.0955, 0.8465], ["O", 0.9153, 0.5776, 0.9496], ["O", 0.0058, 0.4532, 0.6907], ["O", 0.1514, 0.7616, 0.2908], ["O", 0.8787, 0.4112, 0.1852], ["Sr", 0.3043, 0.054, 0.102], ["Sr", 0.8633, 0.655, 0.5663], ["Sr", 0.142, 0.9402, 0.8075], ["O", 0.6498, 0.6568, 0.5214], ["O", 0.0879, 0.4301, 0.3109], ["Sr", 0.1418, 0.4099, 0.5488], ["Sr", 0.5472, 0.1589, 0.5635], ["Sr", 0.0794, 0.319, 0.8389], ["O", 0.1338, 0.9265, 0.5778], ["O", 0.3849, 0.2659, 0.2019], ["Sr", 0.5457, 0.1415, 0.2765], ["Sc", 0.8909, 0.5044, 0.7962], ["O", 0.9465, 0.6306, 0.209], ["O", 0.6299, 0.3386, 0.1244], ["O", 0.9877, 0.8401, 0.9154], ["O", 0.5332, 0.9394, 0.9257], ["O", 0.5679, 0.9714, 0.676], ["O", 0.2039, 0.8871, 0.03], ["O", 0.6998, 0.7852, 0.203], ["O", 0.2326, 0.3538, 0.7156], ["O", 0.4045, 0.4316, 0.0054], ["Sr", 0.4554, 0.5674, 0.1604], ["O", 0.8691, 0.3609, 0.436], ["Sc", 0.2199, 0.7317, 0.1274], ["Sc", 0.6808, 0.0156, 0.995], ["O", 0.0562, 0.3681, 0.0285], ["Sc", 0.9907, 0.5117, 0.0838], ["O", 0.3413, 0.9934, 0.7753], ["Sc", 0.9231, 0.4955, 0.3299], ["O", 0.9408, 0.8773, 0.1976], ["O", 0.2449, 0.5719, 0.4835], ["O", 0.5219, 0.6756, 0.3191], ["Sr", 0.3674, 0.7997, 0.9], ["O", 0.5229, 0.7236, 0.7856], ["O", 0.7973, 0.2024, 0.2653], ["Sr", 0.8504, 0.1005, 0.8166], ["O", 0.7546, 0.8867, 0.8984], ["O", 0.8478, 0.0729, 0.0175], ["O", 0.1232, 0.1956, 0.5019], ["O", 0.1937, 0.7403, 0.8044], ["Sr", 0.2626, 0.8974, 0.4072], ["O", 0.3525, 0.7978, 0.5578], ["O", 0.737, 0.7727, 0.7033], ["Sc", 0.6179, 0.86, 0.7997], ["O", 0.8605, 0.3262, 0.8353], ["O", 0.007, 0.618, 0.43], ["Sc", 0.4755, 0.2971, 0.0648], ["O", 0.413, 0.172, 0.9725], ["O", 0.122, 0.6249, 0.0374], ["Sr", 0.159, 0.7151, 0.6127], ["O", 0.8307, 0.7923, 0.408], ["Sr", 0.7823, 0.9766, 0.2606], ["Sr", 0.6768, 0.4414, 0.514], ["O", 0.9073, 0.9525, 0.6843]]}, "run_times": ["r²SCAN and HSE06 on the channel's crystal in our DFT code (8 atoms): 8 s on 16 vCPUs (Intel Xeon).", "melt and quench of the insulator on the channel with PET-MAD, 10 runs (279 atoms): 1,026 to 2,203 s each on 16 vCPUs (AMD EPYC).", "r²SCAN relaxation of the stack in our DFT code, 10 runs (375 atoms): 272 to 489 s each on 16 vCPUs (AMD EPYC, Intel Xeon).", "melt, quench and vibrations of the glass with PET-MAD, on its energy's gradient, 6 runs (99 atoms): 3,382 to 3,461 s each on 4 vCPUs (AMD EPYC).", "r²SCAN relaxation of the glass in our DFT code, 6 runs (99 atoms): 219 to 366 s each on 16 vCPUs (AMD EPYC, Intel Xeon).", "levels of the glass in our DFT code, once with HSE06 and twice with dielectric-dependent PBE0, 6 runs (99 atoms): 229 to 438 s each on 16 vCPUs (AMD EPYC, Intel Xeon)."]}